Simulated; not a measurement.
{"formula": "La3YbCu2O8", "space_group": "P4mm", "property": "orbital make-up of the electronic states", "method": {"name": "r²SCAN+U (U = 3 eV on Cu), with Löwdin's projections of the states", "program": "our DFT code", "known_error": "In our tests on eleven compounds of Cr to Ni, VASP's U, which acts on other orbitals than our DFT code's, gave the d states 1 to 9 points more of the valence edge, in one made the lowest empty state another band's, and moved the d states' centre up by up to 0.4 eV and the anion's p down by up to 0.6 in the five where those were compared, while another choice of orbitals often changes a share by 10 to 60% of itself."}, "notes": ["Our DFT code projects the states on free atoms' orbitals, made orthogonal by Löwdin's method, and our own script averages over energy, so counts and shares are approximate.", "A shell's centre is the mean energy of the middle 80% of its filled states, over all its element's atoms, and its marks are the means around their 10% and 90% points. Its count includes its share of the bonds, so a formally empty shell has one too.", "What a shell has below the lowest energy that is counted, as in the 2s bands of N, O and F, is left out, so its count can be short.", "Energies are from the valence-band top, and states are counted down to −12 eV. A shell may have gaps between its marks, so its centre is a mean and needn't be a level. Weight in a distant band can pull a mark far out, and the centre too.", "The U lowers the filled states of the shell that it acts on and raises the empty ones, so these figures depend on its size.", "The shares of the highest filled and the lowest empty state are means over any states that are degenerate with them. Those within 0.3 eV can differ, since a flatter band nearby can outweigh that state.", "The rest of the states lies in shells that aren't named, such as most elements' outer s, or in no orbital, as between the atoms. Most metals' empty p shells aren't projected on, so their neighbours' counts and shares take in part of that weight.", "The d shells of La and Yb are wide enough to take in part of the neighbours' states, so their weight in the filled states can be too high.", "The f shell of La is empty in the free atom, so its count is mixed in from other states, and its weight in the filled states depends much on the projection.", "These states are calculated without spin–orbit coupling, which would split Yb 4f.", "The remaining notes are on the crystal's structure and ground state.", "r²SCAN binds trivalent Yb too weakly, by about 0.6 eV for each Yb atom beyond its usual error, and divalent YbCl₂ by 0.4, in our tests against measurement. It also puts Yb's filled 4f levels too high, which narrows the gap of a compound of divalent Yb or closes it.", "Beside the open 4f shell of trivalent Ce, Eu or Yb, the gap in r²SCAN+U usually opens at the 4f levels, and was 4 to 8 times too narrow in our tests on five oxides.", "r²SCAN+U can choose the wrong magnetic order, or give one to a crystal that really has none."], "caution": "The crystal's structure or ground state is in some doubt; see the notes after the results.", "structure": {"cell": {"a": 3.947, "c": 12.324}, "sites": [["La", "1a", 0, 0, 0], ["La", "1a", 0, 0, 0.3048], ["La", "1b", 0.5, 0.5, 0.5153], ["Yb", "1b", 0.5, 0.5, 0.8053], ["Cu", "1a", 0, 0, 0.6727], ["Cu", "1b", 0.5, 0.5, 0.1528], ["O", "2c", 0.5, 0, 0.1526], ["O", "2c", 0.5, 0, 0.4101], ["O", "2c", 0.5, 0, 0.6688], ["O", "2c", 0.5, 0, 0.8948]], "relaxed_in": "r²SCAN+U (U = 3 eV on Cu)", "starting_structure": "a guess, made by putting other elements into another crystal's structure, and relaxing or resizing it with learned potentials"}, "values": {"filled_shells": {"La 5d": {"electrons_per_atom": 1.2, "centre_eV": -2.31, "lower_mark_eV": -4.0, "upper_mark_eV": -1.1}, "La 4f": {"electrons_per_atom": 0.2, "centre_eV": -1.28, "lower_mark_eV": -2.8, "upper_mark_eV": -0.4}, "Yb 5d": {"electrons_per_atom": 1.1, "centre_eV": -2.49, "lower_mark_eV": -4.3, "upper_mark_eV": -1.1}, "Yb 4f": {"electrons_per_atom": 13.1, "centre_eV": -1.33, "lower_mark_eV": -2.3, "upper_mark_eV": -0.3}, "Cu 3d": {"electrons_per_atom": 9.2, "centre_eV": -3.99, "lower_mark_eV": -5.4, "upper_mark_eV": -1.9}, "O 2p": {"electrons_per_atom": 4.8, "centre_eV": -1.91, "lower_mark_eV": -4.4, "upper_mark_eV": -0.5}}, "shares_within_0.3_eV_of_the_valence_band_top_percent": {"O 2p": 48, "Yb 4f": 45, "Cu 3d": 2, "La 4f": 1, "La 5d": 1, "the rest": 2}, "shares_within_0.3_eV_of_the_conduction_band_bottom_percent": {"Yb 4f": 56, "Cu 3d": 25, "O 2p": 11, "the rest": 7}, "shares_of_the_highest_filled_state_percent": {"O 2p": 57, "Yb 4f": 36, "Cu 3d": 3, "La 4f": 1, "La 5d": 1, "the rest": 2}, "shares_of_the_lowest_empty_state_percent": {"Cu 3d": 67, "O 2p": 12, "Yb 4f": 1, "La 5d": 1, "La 4f": 1, "the rest": 18}}, "ground_state": {"method": "r²SCAN+U", "program": "our DFT code", "energy_above_hull_meV_per_atom": 29, "magnetic_order": "antiferromagnetic"}, "notes_on_the_results": {"notes": ["The remaining notes are on the crystal's structure and ground state.", "The electrons with a U may settle in several states, and this is the lowest that a search found in this cell.", "A further run with spin–orbit coupling ended with markedly other moments than the ground state's, which may or may not be the coupling's doing."]}, "run_times": {"this_property": ["Our DFT code, r²SCAN+U single point with density of states (28 atoms, 108 k-points, 500-point k-mesh for the density of states, spin-polarised): 5.5 min on 16 vCPUs (AMD EPYC)."]}}